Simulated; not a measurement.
{"formula": "KAg3S2", "space_group": "Fd-3m", "property": "band gap", "method": {"name": "HSE06, without phonons or spin–orbit coupling, but for the values that name the coupling", "program": "dft", "known_error": "In our tests on 80 compounds of Cu or Ag, HSE06 missed the measured gap by 0.35 eV on average, and was usually too narrow."}, "values": {"band_gap_eV": 2.33, "gap_type": "direct", "valence_top_at": "Γ", "conduction_bottom_at": "Γ", "least_direct_gap_eV": 2.33, "band_gap_with_spin_orbit_eV": 2.32}, "structure": {"origin_choice": 2, "cell": {"a": 13.109}, "sites": [["K", "16c", 0, 0, 0], ["Ag", "48f", 0.4634, 0.125, 0.125], ["S", "32e", 0.2448, 0.2448, 0.2448]], "relaxed_in": "r²SCAN", "starting_structure": "a calculated one from the Materials Project"}, "ground_state": {"method": "r²SCAN", "program": "dft", "energy_above_hull_meV_per_atom": 17, "band_gap_eV": 1.77, "magnetic_order": "none"}, "notes_on_the_results": {"notes": ["The gap with spin–orbit coupling is HSE06's, less the 0.01 eV that the coupling takes from the gap in r²SCAN on this structure."]}, "run_times": {"this_property": ["HSE06 single point with band energies (24 atoms, 16 k-points, bands at 2 k-points): 51 s on 16 vCPUs (AMD EPYC).", "r²SCAN+SOC single point with band energies (24 atoms, 16 k-points, with a search for the band edges over many further k-points): 19 s on 16 vCPUs (AMD EPYC).", "Together these used 19 vCPU-minutes.", "Of these, the runs added for a study of the band edges with spin–orbit coupling (methods run: r²SCAN+SOC) used 5.1 vCPU-minutes.", "A calculation may also rest on runs that weren't added for it."]}}